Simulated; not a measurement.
{"formula": "Rb2KHgF6", "space_group": "P-1", "property": "orbital make-up of the electronic states", "method": {"name": "r²SCAN, with Löwdin's projections of the states", "program": "our DFT code", "known_error": "In our tests on 61 crystals, our DFT code and VASP agreed within 0.05 eV on a centre and 1 point on a share nine times in ten, but another choice of orbitals often changes a share by 10 to 60% of itself, and typically moves a centre by 0.1 eV, or by 0.3 for an early metal's d and 0.7 for a metal's p."}, "notes": ["Our DFT code projects the states on free atoms' orbitals, made orthogonal by Löwdin's method, and our own script averages over energy, so counts and shares are approximate.", "A shell's centre is the mean energy of the middle 80% of its filled states, over all its element's atoms, and its marks are the means around their 10% and 90% points. Its count includes its share of the bonds, so a formally empty shell has one too.", "What a shell has below the lowest energy that is counted, as in the 2s bands of N, O and F, is left out, so its count can be short.", "The shares of the highest filled and the lowest empty state are means over any states that are degenerate with them. Those within 0.3 eV can differ, since a flatter band nearby can outweigh that state.", "The rest of the states lies in shells that aren't named, such as most elements' outer s, or in no orbital, as between the atoms. Most metals' empty p shells aren't projected on, so their neighbours' counts and shares take in part of that weight.", "These states are calculated without spin–orbit coupling, which would split Hg 5d and Rb 4p.", "The remaining notes are on the crystal's structure and ground state.", "r²SCAN can choose the wrong magnetic order, or give one to a crystal that really has none."], "caution": "The crystal's structure or ground state is in some doubt; see the notes after the results.", "values": {"filled_shells": {"Rb 4p": {"electrons_per_atom": 6.0, "centre_eV": -8.19, "lower_mark_eV": -8.3, "upper_mark_eV": -8.1}, "K 3p": {"electrons_per_atom": 6.0, "centre_eV": -10.45, "lower_mark_eV": -10.5, "upper_mark_eV": -10.4}, "Hg 5d": {"electrons_per_atom": 9.5, "centre_eV": -5.18, "lower_mark_eV": -6.4, "upper_mark_eV": -1.5}, "F 2p": {"electrons_per_atom": 5.7, "centre_eV": -2.14, "lower_mark_eV": -4.6, "upper_mark_eV": -0.8}}, "shares_within_0.3_eV_of_the_valence_band_top_percent": {"F 2p": 78, "Hg 5d": 19, "the rest": 2}, "shares_within_0.3_eV_of_the_conduction_band_bottom_percent": {"F 2p": 63, "Hg 5d": 35, "the rest": 2}, "shares_of_the_highest_filled_state_percent": {"F 2p": 79, "Hg 5d": 19, "the rest": 2}, "shares_of_the_lowest_empty_state_percent": {"F 2p": 62, "Hg 5d": 36, "the rest": 2}, "other_spins_edge_below_the_valence_band_top_eV": 0.16, "other_spins_edge_above_the_conduction_band_bottom_eV": 3.89, "top_and_bottom_have_opposite_spins": false}, "structure": {"cell": {"a": 6.132, "b": 6.556, "c": 6.391, "alpha": 118.38, "beta": 90.68, "gamma": 117.25}, "sites": [["Rb", "2i", 0.2516, 0.5004, 0.7345], ["K", "1a", 0, 0, 0], ["Hg", "1f", 0.5, 0, 0.5], ["F", "2i", 0.1883, -0.0125, 0.35], ["F", "2i", 0.2574, 0.5172, 0.2911], ["F", "2i", 0.3687, 0.0243, 0.807]], "relaxed_in": "r²SCAN", "starting_structure": "a calculated one from the Alexandria database"}, "ground_state": {"method": "r²SCAN", "program": "our DFT code", "energy_above_hull_meV_per_atom": 0, "magnetic_order": "ferromagnetic", "kind_of_order_is_decided_in_this_method": false}, "notes_on_the_results": {"notes": ["Energies are from the valence-band top, and states are counted down to −12 eV, or −17 for Rb 4p, K 3p and Hg 5d. A shell may have gaps between its marks, so its centre is a mean and needn't be a level. Weight in a distant band can pull a mark far out, and the centre too.", "The highest energy at which Rb 4p holds most of the states is −8.07 eV, and the next band begins 0.95 eV above that. The highest energy at which K 3p holds most of the states is −10.32 eV, and the next band begins 1.95 eV above that.", "The remaining notes are on the crystal's structure and ground state.", "The magnetic order is undecided, since the lowest states are too close to rank with confidence.", "The gap depends on the order: in r²SCAN and on the same k-points, another state, with opposed spins and no net moment, has a gap that is 0.13 eV wider.", "In r²SCAN, a gap as narrow as this crystal's is often half the real one, or less."]}, "run_times": {"this_property": ["Our DFT code, r²SCAN single point with density of states (10 atoms, 6×6×6 k-mesh, 1,452-point k-mesh for the density of states, spin-polarised): 44 s on 16 vCPUs (AMD EPYC)."]}}